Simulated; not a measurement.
{"formula": "HfO2", "space_group": "Pbca", "property": "refractive index and optical absorption", "method": {"name": "r²SCAN by independent particles, moved to HSE06's gap, without excitons, local fields, phonons or spin–orbit coupling", "program": "dft", "known_error": "In our tests on 54 crystals with direct gaps over 1.2 eV, it missed the refractive index measured below the gap by 3% on average, while Abbe numbers were about a quarter too high, and absorption near the edge was often only half the measured."}, "notes": ["Coordinates of k are in the reciprocal axes of the conventional cell.", "The remaining notes are on the crystal's structure and ground state.", "The measured crystal that matches it was made under high pressure, and may be only metastable at normal pressure.", "A real form can lie above another if it is made at high pressure or temperature. DFT can also misrank two forms, as r²SCAN puts rutile above anatase, and hcp Co above bcc.", "The gap in r²SCAN is typically 20 to 30% too narrow, by our tests."], "structure": {"cell": {"a": 5.063, "b": 10.012, "c": 5.23}, "sites": [["Hf", "8c", 0.2453, 0.1155, 0.0351], ["O", "8c", 0.0023, 0.0229, 0.7385], ["O", "8c", 0.1275, 0.7102, 0.3742]], "relaxed_in": "r²SCAN", "starting_structure": "a measured one from the Crystallography Open Database"}, "values": {"refractive_index_at_long_wavelengths": 2.1, "electronic_permittivity": 4.41, "refractive_index_at_589_nm": 2.13, "refractive_index_at_589_nm_by_polarisation": {"along a": 2.11, "along b": 2.16, "along c": 2.13}, "birefringence_at_long_wavelengths": 0.045, "birefringence_at_589_nm": 0.049, "abbe_number": 50, "onset_of_direct_absorption_at_1_per_μm_eV": 6.18, "onset_above_band_gap_eV": 0.21, "onset_of_direct_absorption_at_10_per_μm_eV": 6.74, "direct_absorption_at_589_nm_per_μm": 0, "efficiency_of_an_ideal_solar_cell_0.5_μm_thick_by_direct_absorption_percent": 0.0}, "measured": ["Measured on HfO2 (phase not stated): electronic permittivity 4 (from refractive index squared).", "Measured on HfO2 (phase not stated): electronic permittivity 4 (refractive index squared).", "Measured on HfO2 (phase not stated): refractive index 1.95 (infrared).", "Measured on HfO2 (phase not stated): refractive index 2.08 (at 600 nm, 298 K)."], "ground_state": {"method": "r²SCAN", "program": "dft", "energy_above_hull_meV_per_atom": 15, "magnetic_order": "none"}, "notes_on_the_results": {"notes": ["Every transition is moved up by 1.13 eV, which makes the least direct gap 6.13 eV, as in HSE06. The band gap in HSE06 is 5.97 eV, and without phonons nothing is absorbed between the two.", "The transition across r²SCAN's least direct gap, at a point near k = (0.36, 0, 0.14), is weak: its Kane energy 2|p|²/m is 0.02 eV, as a mean over polarisations (0.00 along a, 0.00 along b and 0.06 along c). The first transition at that point whose mean Kane energy is 1 eV or more lies 1.05 eV higher.", "Some polarisation reaches 1 per μm at 6.15 eV, and at 6.37 eV all of them do, a spread of 0.22 eV. By axis, it is first reached at 6.37 eV along a, 6.15 eV along b and 6.32 eV along c.", "Up to 13 eV, the mean ε₂, smoothed, has peaks of 6.5 at 9.0 eV and 7.3 at 11.0 eV.", "The onsets share the error of HSE06's gap. In our tests on crystals other than halides to which it gave 4 to 6 eV, HSE06 missed 14 measured band gaps by 0.4 eV on average, nearly always too narrow, and 28 edges of absorption by as much, either way.", "The remaining notes are on the crystal's structure and ground state.", "The crystal lies 15 meV per atom above another structure of this formula, a measured one (COD 1528988) in space group P2_1/c."]}, "run_times": {"this_property": ["HSE06 single point with band energies (24 atoms, 18 k-points, bands at 2 k-points): 1.9 min on 16 vCPUs (AMD EPYC).", "r²SCAN single point with independent-particle optics, 2 runs (24 atoms, 64 k-points): 60 s (1 k-point for the optics, 82 empty bands) and 37 min (103 empty bands) on 4 vCPUs (AMD EPYC).", "Together these used 3.0 vCPU-hours."]}}